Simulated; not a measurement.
{"formula": "BaInTaO5", "space_group": "C2/c", "property": "electronic permittivity and Born charges", "method": {"name": "HSE06 perturbation theory, with the ions held, on the structure from r²SCAN", "program": "dft", "known_error": "In our tests of HSE06 on 19 crystals without moments, the electronic permittivity was typically 2% from the measured one, and at worst 35% too low."}, "notes": ["The indices and the reflectance, at normal incidence, hold well below the gap and above the vibrations, and the polarisability is by Clausius and Mossotti's relation. A single permittivity is a mean over directions, and the single index and the reflectance follow from the mean electronic permittivity. The principal indices are listed lowest first, and the birefringence is their spread.", "Tensors have x along a and y in the plane of a and b, and a Born tensor is that of the atom at its site's listed position, with a row for each direction of the field. An element's sites are numbered in the structure's order.", "The structure's stability wasn't tested in HSE06.", "The values leave out spin–orbit coupling.", "The remaining notes are on the crystal's structure and ground state.", "In a wide-gap oxide of Ti, V, Nb, Ta, Mo or W, the gap in r²SCAN is typically 0 to 15% below the measured edge of absorption, by our tests."], "structure": {"cell": {"a": 7.218, "b": 9.798, "c": 7.71, "beta": 113.15}, "sites": [["Ba", "4e", 0, 0.3272, 0.25], ["In", "4e", 0, 0.691, 0.25], ["Ta", "4a", 0, 0, 0], ["O", "4e", 0, 0.0471, 0.25], ["O", "8f", 0.0939, 0.1907, 0.5827], ["O", "8f", 0.2143, 0.4416, 0.9186]], "relaxed_in": "r²SCAN", "starting_structure": "a guess, made by putting other elements into a known structure and scaling its cell"}, "values": {"electronic_permittivity": 3.84, "refractive_index": 1.96, "principal_refractive_indices": [1.931, 1.964, 1.986], "birefringence": 0.055, "reflectance_below_the_gap": 0.105, "electronic_polarisability_Å3_per_formula_unit": 14.6, "electronic_permittivity_tensor": [[3.74, 0, 0.05], [0, 3.86, 0], [0.05, 0, 3.93]], "born_charges_e": [{"site": "Ba", "mean": 2.68, "tensor": [[2.69, 0, 0.37], [0, 2.83, 0], [0.38, 0, 2.53]]}, {"site": "In", "mean": 3.24, "tensor": [[3.09, 0, 0.45], [0, 3.57, 0], [-0.05, 0, 3.06]]}, {"site": "Ta", "mean": 7.1, "tensor": [[6.86, 0.33, -0.74], [0.58, 6.45, 0.07], [0.1, 0.33, 7.98]]}, {"site": "O1", "mean": -3.0, "tensor": [[-1.89, 0, 1.71], [0, -1.77, 0], [1.7, 0, -5.34]]}, {"site": "O2", "mean": -2.46, "tensor": [[-1.88, 0.02, 0.04], [-0.14, -3.34, -0.64], [-0.02, -0.75, -2.16]]}, {"site": "O3", "mean": -2.55, "tensor": [[-3.49, -0.8, -0.95], [-0.93, -2.2, -0.34], [-1.04, -0.37, -1.95]]}]}, "ground_state": {"method": "r²SCAN", "program": "dft", "energy_above_hull_meV_per_atom": 96, "magnetic_order": "none"}, "run_times": {"this_property": ["HSE06 single point (16 atoms, 12 k-points): 17 s on 16 vCPUs (Intel Xeon).", "HSE06 DFPT permittivity and Born charges with their ground state (16 atoms, 12 k-points, further k-points of its own for the field's response): 78 s on 16 vCPUs (Intel Xeon).", "Together these used 25 vCPU-minutes."]}}